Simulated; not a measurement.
{"formula": "La3ZnGaSe7", "space_group": "P6_3", "property": "orbital make-up of the electronic states", "method": {"name": "r²SCAN+rVV10, with Löwdin's projections of the states", "program": "our DFT code", "known_error": "In our tests on 61 crystals, our DFT code and VASP agreed within 0.05 eV on a centre and 1 point on a share nine times in ten, but another choice of orbitals often changes a share by 10 to 60% of itself, and typically moves a centre by 0.1 eV, or by 0.3 for an early metal's d and 0.7 for a metal's p."}, "notes": ["Our DFT code projects the states on free atoms' orbitals, made orthogonal by Löwdin's method, and our own script averages over energy, so counts and shares are approximate.", "A shell's centre is the mean energy of the middle 80% of its filled states, over all its element's atoms, and its marks are the means around their 10% and 90% points. Its count includes its share of the bonds, so a formally empty shell has one too.", "In our tests against measurement (in arXiv:1505.05245 and arXiv:2007.11150), r²SCAN put the d states of Zn and Cd 1.6 to 3.2 eV too high.", "Energies are from the valence-band top, and states are counted down to −12 eV, or −17 for La 5d, Zn 3d, Ga 4s, Ga 4p and Se 4p. A shell may have gaps between its marks, so its centre is a mean and needn't be a level. Weight in a distant band can pull a mark far out, and the centre too.", "The shares of the highest filled and the lowest empty state are means over any states that are degenerate with them. Those within 0.3 eV can differ, since a flatter band nearby can outweigh that state.", "The rest of the states lies in shells that aren't named, such as most elements' outer s, or in no orbital, as between the atoms. At the lowest empty state it is so large that the named shells are a poor description. Most metals' empty p shells aren't projected on, so their neighbours' counts and shares take in part of that weight.", "The d shell of La is wide enough to take in part of the neighbours' states, so its weight in the filled states can be too high.", "The f shell of La is empty in the free atom, so its count is mixed in from other states, and its weight in the filled states depends much on the projection.", "r²SCAN puts the empty f levels of La too low, so their share of the lowest empty states can be too high.", "These states are calculated without spin–orbit coupling, which would split Se 4p.", "The remaining notes are on the crystal's structure and ground state.", "The gap in r²SCAN+rVV10 is typically 20 to 30% too narrow, by our tests."], "structure": {"cell": {"a": 10.616, "c": 6.366}, "sites": [["La", "6c", 0.1458, 0.3744, 0], ["Zn", "2a", 0, 0, 0.4359], ["Ga", "2b", "1/3", "2/3", 0.5872], ["Se", "2b", "1/3", "2/3", 0.2146], ["Se", "6c", 0.0934, 0.5736, 0.7328], ["Se", "6c", 0.1007, 0.2547, 0.4677]], "relaxed_in": "r²SCAN+rVV10", "starting_structure": "a guess, made by putting other elements into another crystal's structure, and relaxing or resizing it with learned potentials"}, "values": {"filled_shells": {"La 5d": {"electrons_per_atom": 1.8, "centre_eV": null, "lower_mark_eV": null, "upper_mark_eV": -1.1}, "La 4f": {"electrons_per_atom": 0.2, "centre_eV": -1.43, "lower_mark_eV": -3.2, "upper_mark_eV": -0.6}, "Zn 3d": {"electrons_per_atom": 10.0, "centre_eV": -7.1, "lower_mark_eV": -7.2, "upper_mark_eV": -7.0}, "Ga 4s": {"electrons_per_atom": 1.0, "centre_eV": -7.21, "lower_mark_eV": -12.8, "upper_mark_eV": -4.5}, "Ga 4p": {"electrons_per_atom": 1.8, "centre_eV": null, "lower_mark_eV": null, "upper_mark_eV": -1.6}, "Se 4p": {"electrons_per_atom": 4.7, "centre_eV": -2.14, "lower_mark_eV": -4.3, "upper_mark_eV": -0.8}}, "shares_within_0.3_eV_of_the_valence_band_top_percent": {"Se 4p": 89, "La 5d": 4, "La 4f": 3, "Ga 4p": 1, "the rest": 3}, "shares_within_0.3_eV_of_the_conduction_band_bottom_percent": {"La 5d": 34, "La 4f": 17, "Se 4p": 7, "Ga 4s": 5, "Ga 4p": 1, "the rest": 36}, "shares_of_the_highest_filled_state_percent": {"Se 4p": 89, "La 5d": 5, "La 4f": 3, "the rest": 2}, "shares_of_the_lowest_empty_state_percent": {"La 5d": 24, "La 4f": 12, "Ga 4s": 10, "Se 4p": 9, "the rest": 45}}, "ground_state": {"method": "r²SCAN+rVV10", "program": "our DFT code", "energy_above_hull_meV_per_atom": 0, "magnetic_order": "none"}, "notes_on_the_results": {"notes": ["Part of La 5d lies far down, among the s bands, which pull its lower mark down to −11.3 eV, and can pull its centre too, which comes out at −3.22 eV, so neither is given as a value.", "Part of Ga 4p lies far down, among the s bands, which pull its lower mark down to −12.6 eV, and can pull its centre too, which comes out at −5.71 eV, so neither is given as a value."]}, "run_times": {"this_property": ["Our DFT code, r²SCAN+rVV10 single point with density of states (24 atoms, 36 k-points, 324-point k-mesh for the density of states): 1.8 min on 16 vCPUs (AMD EPYC)."]}}